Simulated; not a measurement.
{"formula": "C33H33Fe3MoO3P3", "space_group": "R3", "property": "electric field gradients and quadrupole couplings", "method": {"name": "r²SCAN+rVV10", "program": "dft", "known_error": "In our tests on 74 crystals, 83 quadrupole couplings of various elements lay typically 10% from the measured ones, and within 25% four times in five, though small ones can be far off."}, "notes": ["The gradients are for atoms at rest. Vzz is the tensor's principal value of largest size. A coupling is the size of eQVzz/h, for the isotope's tabulated quadrupole moment Q (Stone, IAEA, INDC(NDS)-0833, 2021). A site's number counts its element's sites in the structure's order.", "Our tests had no ²H. Where water or a CH₃, NH₃ or NH₄ group turns, a measured coupling is an average, and can be far smaller.", "The remaining notes are on the crystal's structure and ground state.", "In a crystal of molecules, the gap in r²SCAN+rVV10 was typically 35 to 45% narrower than by G₀W₀ in our tests."], "structure": {"cell": {"a": 19.377, "c": 6.851}, "sites": [["Mo", "3a", 0, 0, 0.0054], ["Fe", "9b", 0.0441, 0.5227, 0.6486], ["H", "9b", 0.0055, 0.9183, 0.5763], ["H", "9b", 0.0089, 0.7208, 0.1342], ["H", "9b", 0.0433, 0.8671, 0.2549], ["H", "9b", 0.0451, 0.2461, 0.3097], ["H", "9b", 0.0531, 0.6197, 0.334], ["H", "9b", 0.0554, 0.3485, 0.8038], ["H", "9b", 0.1358, 0.402, 0.2144], ["H", "9b", 0.1432, 0.4651, 0.5303], ["H", "9b", 0.148, 0.7203, 0.1048], ["H", "9b", 0.174, 0.1288, 0.7836], ["H", "9b", 0.2074, 0.4045, 0.6903], ["C", "9b", 0.0201, 0.4371, 0.4458], ["C", "9b", 0.0353, 0.5992, 0.8371], ["C", "9b", 0.0482, 0.2295, 0.811], ["C", "9b", 0.0574, 0.4972, 0.9298], ["C", "9b", 0.0556, 0.5672, 0.3755], ["C", "9b", 0.0855, 0.8467, 0.2356], ["C", "9b", 0.0915, 0.0244, 0.1749], ["C", "9b", 0.1004, 0.8934, 0.7663], ["C", "9b", 0.1407, 0.7688, 0.1569], ["C", "9b", 0.1545, 0.3581, 0.2146], ["C", "9b", 0.1639, 0.3429, 0.7173], ["P", "9b", 0.0153, 0.9071, 0.7775], ["O", "9b", 0.1446, 0.0419, 0.2813]], "relaxed_in": "r²SCAN+rVV10", "starting_structure": "a measured one from the Crystallography Open Database"}, "values": {"sites": {"Mo": {"Vzz_1e21_V_per_m2": -1.16, "asymmetry": 0.0, "isotope": "95Mo", "quadrupole_coupling_size_MHz": 0.619, "highest_NQR_line_MHz": 0.186}, "Fe": {"Vzz_1e21_V_per_m2": 11.4, "asymmetry": 0.1}, "H1": {"Vzz_1e21_V_per_m2": 1.63, "asymmetry": 0.04, "isotope": "2H", "quadrupole_coupling_size_MHz": 0.112, "highest_NQR_line_MHz": 0.085}, "H2": {"Vzz_1e21_V_per_m2": 2.98, "asymmetry": 0.06, "isotope": "2H", "quadrupole_coupling_size_MHz": 0.206, "highest_NQR_line_MHz": 0.157}, "H3": {"Vzz_1e21_V_per_m2": 2.97, "asymmetry": 0.06, "isotope": "2H", "quadrupole_coupling_size_MHz": 0.205, "highest_NQR_line_MHz": 0.157}, "H4": {"Vzz_1e21_V_per_m2": 2.99, "asymmetry": 0.05, "isotope": "2H", "quadrupole_coupling_size_MHz": 0.206, "highest_NQR_line_MHz": 0.157}, "H5": {"Vzz_1e21_V_per_m2": 2.96, "asymmetry": 0.07, "isotope": "2H", "quadrupole_coupling_size_MHz": 0.205, "highest_NQR_line_MHz": 0.157}, "H6": {"Vzz_1e21_V_per_m2": 2.96, "asymmetry": 0.05, "isotope": "2H", "quadrupole_coupling_size_MHz": 0.205, "highest_NQR_line_MHz": 0.156}, "H7": {"Vzz_1e21_V_per_m2": 2.97, "asymmetry": 0.05, "isotope": "2H", "quadrupole_coupling_size_MHz": 0.205, "highest_NQR_line_MHz": 0.156}, "H8": {"Vzz_1e21_V_per_m2": 2.99, "asymmetry": 0.06, "isotope": "2H", "quadrupole_coupling_size_MHz": 0.207, "highest_NQR_line_MHz": 0.158}, "H9": {"Vzz_1e21_V_per_m2": 2.99, "asymmetry": 0.05, "isotope": "2H", "quadrupole_coupling_size_MHz": 0.207, "highest_NQR_line_MHz": 0.158}, "H10": {"Vzz_1e21_V_per_m2": 1.68, "asymmetry": 0.05, "isotope": "2H", "quadrupole_coupling_size_MHz": 0.116, "highest_NQR_line_MHz": 0.088}, "H11": {"Vzz_1e21_V_per_m2": 3.0, "asymmetry": 0.06, "isotope": "2H", "quadrupole_coupling_size_MHz": 0.207, "highest_NQR_line_MHz": 0.159}, "C1": {"Vzz_1e21_V_per_m2": 1.83, "asymmetry": 0.28}, "C2": {"Vzz_1e21_V_per_m2": 1.84, "asymmetry": 0.2}, "C3": {"Vzz_1e21_V_per_m2": 1.65, "asymmetry": 0.45}, "C4": {"Vzz_1e21_V_per_m2": 2.07, "asymmetry": 0.3}, "C5": {"Vzz_1e21_V_per_m2": 1.68, "asymmetry": 0.44}, "C6": {"Vzz_1e21_V_per_m2": 2.01, "asymmetry": 0.26}, "C7": {"Vzz_1e21_V_per_m2": -6.27, "asymmetry": 0.03}, "C8": {"Vzz_1e21_V_per_m2": 1.11, "asymmetry": 0.43}, "C9": {"Vzz_1e21_V_per_m2": 1.96, "asymmetry": 0.33}, "C10": {"Vzz_1e21_V_per_m2": 2.01, "asymmetry": 0.26}, "C11": {"Vzz_1e21_V_per_m2": 1.89, "asymmetry": 0.23}, "P": {"Vzz_1e21_V_per_m2": -8.96, "asymmetry": 0.07}, "O": {"Vzz_1e21_V_per_m2": -0.42, "asymmetry": 0.2, "Vzz_axis": "at 79° to its shortest bond (to C)", "isotope": "17O", "quadrupole_coupling_size_MHz": 0.258, "highest_NQR_line_MHz": 0.077}}}, "ground_state": {"method": "r²SCAN+rVV10", "program": "dft", "energy_above_hull_meV_per_atom": 258, "magnetic_order": "none"}, "notes_on_the_results": {"notes": ["By Löwdin's projections, O's p orbital along the axis of Vzz holds 1.53 electrons, and the two across it 1.54 each on average. These counts move charge from anions to cations, so they compare only between sites with like neighbours, and to about 0.03 electron. In our tests an imbalance of under 0.2 electron followed the gradient poorly."]}, "run_times": {"this_property": ["r²SCAN+rVV10 single point with electric field gradients (76 atoms, 54 k-points): 35 s on 16 vCPUs (AMD EPYC).", "r²SCAN+rVV10 single point (76 atoms, 54 k-points): 36 s on 16 vCPUs (AMD EPYC).", "Together these used 19 vCPU-minutes."]}}